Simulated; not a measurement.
{"material": "amorphous Ca₀.₇Y₀.₃O₁.₁₅ on 4H-SiC", "family": "amorphous insulators on GaN and silicon carbide", "design": {"channel": "4H-SiC", "host": "Ca", "guest": "Y", "share": 0.3, "nitrogen": 0}, "what": "one periodic stack of amorphous Ca₀.₇Y₀.₃O₁.₁₅ and 4H-SiC(0001), with two interfaces", "formula": "Ca33Y14C120H24O66Si120", "method": "Quenched from the melt with the learned potential PET-MAD, and partly relaxed in r²SCAN with the channel's inner planes held. The barriers use this stack's line-up, HSE06 edges for the channel, and dielectric-dependent PBE0 edges for the vibrating glass. The channel is two mirrored halves, whose backs are capped with hydrogen and face each other across a gap.", "check_against_measurements": {"summary": "Barriers for holes were compared with 18 photoemission values from three groups, mostly of simple oxides on GaN. A change of insulator within one group's values was 0.63 eV off, against 1.03 eV for predicting no change, but among the metal oxides alone it was hardly better than predicting no change. Barriers for electrons failed the same check (1.6 eV off, no better than no change), and oxynitrides, the interface's own dipole and the other properties are unchecked.", "properties": {"barrier for holes": {"bar": "missed, with an error in a change of 0.63 eV, where 0.5 was allowed and predicting no change gives 1.03", "least_change_taken_as_resolved": "0.65 eV"}}, "failed": {"barrier for electrons": "an error in a change of 1.63 eV, against a bar of 0.50 and 1.60 for predicting no change"}}, "known_limit": "Against 12 measured cases on GaN and SiC, ten of this method's conduction edges were within about 0.8 eV, as often high as low. MgO's was about 3 eV too low, and that of an oxide of Al and Ti 1.5 eV too high. So a change in the barrier for electrons between insulators was no better than predicting none.", "caveats": ["By our own rule, a cell is partly crystallised if its cations' strongest Bragg peak is over half a perfect crystal's. Glassy ones have 0.15 to 0.4 of it, and some lie between.", "The hybrid's gaps of these glasses can miss those of real films by about 2 eV either way. Silica's is 9.9 eV against a measured 8.9 (Afanas'ev and Stesmans, 2000), and MgO's barriers on GaN are 2.3 eV for holes and 0.1 for electrons, against a measured 1.2 and 2.8 (Supardan and colleagues, 2019)."], "quench_ps": 13.8, "partly_crystallised": false, "strongest_bragg_peak_of_the_cations": 0.317, "barriers_ev": {"electrons": 0.128, "holes": 1.881}, "r2scan_gap_at_one_k_point_ev": 1.45, "largest_force_left_ev_angstrom": 0.201, "structure_from_learned_potential": {"lattice_angstrom": [[9.228, 5.328, 0.0], [-9.228, 5.328, 0.0], [0.0, 0.0, 50.752]], "sites_fractional": [["Si", 0.0034, 0.5016, 0.5323], ["Si", 0.1667, 0.834, 0.5404], ["Si", 0.9951, 0.9948, 0.5412], ["Si", 0.1683, 0.3351, 0.541], ["Si", 0.3348, 0.6658, 0.5402], ["Si", 0.3291, 0.1634, 0.5408], ["Si", 0.5004, 0.4991, 0.5417], ["Si", 0.6659, 0.8429, 0.5419], ["Si", 0.498, 0.9998, 0.541], ["Si", 0.6652, 0.3283, 0.5407], ["Si", 0.836, 0.6658, 0.5411], ["Si", 0.8357, 0.1718, 0.5412], ["C", 0.1696, 0.669, 0.5267], ["C", 0.3325, 0.9998, 0.5277], ["C", 0.1632, 0.1652, 0.5283], ["C", 0.3352, 0.4993, 0.5279], ["C", 0.4983, 0.834, 0.5277], ["C", 0.5001, 0.3325, 0.5285], ["C", 0.6681, 0.6696, 0.5297], ["C", 0.8339, 0.004, 0.5283], ["C", 0.6667, 0.1654, 0.5278], ["C", 0.8323, 0.4979, 0.5276], ["C", 0.999, 0.831, 0.5276], ["C", 0.0023, 0.3338, 0.527], ["Si", 0.1681, 0.668, 0.4895], ["Si", 0.3332, 0.0003, 0.4907], ["Si", 0.166, 0.1662, 0.491], ["Si", 0.3344, 0.4997, 0.4908], ["Si", 0.5002, 0.8337, 0.4908], ["Si", 0.4995, 0.3329, 0.491], ["Si", 0.6668, 0.6678, 0.4915], ["Si", 0.833, 0.0005, 0.491], ["Si", 0.666, 0.1657, 0.4907], ["Si", 0.8322, 0.4996, 0.4898], ["Si", 0.9997, 0.8335, 0.4907], ["Si", 0.0003, 0.3322, 0.4896], ["C", 0.1667, 0.5, 0.4781], ["C", 0.3333, 0.8333, 0.4781], ["C", 0.1667, 1.0, 0.4781], ["C", 0.3333, 0.3333, 0.4781], ["C", 0.5, 0.6667, 0.4781], ["C", 0.5, 0.1667, 0.4781], ["C", 0.6667, 0.5, 0.4781], ["C", 0.8333, 0.8333, 0.4781], ["C", 0.6667, 1.0, 0.4781], ["C", 0.8333, 0.3333, 0.4781], ["C", 0.0, 0.6667, 0.4781], ["C", 0.0, 0.1667, 0.4781], ["Si", 0.1667, 0.5, 0.4407], ["Si", 0.3333, 0.8333, 0.4407], ["Si", 0.1667, 1.0, 0.4407], ["Si", 0.3333, 0.3333, 0.4407], ["Si", 0.5, 0.6667, 0.4407], ["Si", 0.5, 0.1667, 0.4407], ["Si", 0.6667, 0.5, 0.4407], ["Si", 0.8333, 0.8333, 0.4407], ["Si", 0.6667, 1.0, 0.4407], ["Si", 0.8333, 0.3333, 0.4407], ["Si", 0.0, 0.6667, 0.4407], ["Si", 0.0, 0.1667, 0.4407], ["C", 0.1667, 0.6667, 0.4283], ["C", 0.3333, 0.0, 0.4283], ["C", 0.1667, 0.1667, 0.4283], ["C", 0.3333, 0.5, 0.4283], ["C", 0.5, 0.8333, 0.4283], ["C", 0.5, 0.3333, 0.4283], ["C", 0.6667, 0.6667, 0.4283], ["C", 0.8333, 0.0, 0.4283], ["C", 0.6667, 0.1667, 0.4283], ["C", 0.8333, 0.5, 0.4283], ["C", 0.0, 0.8333, 0.4283], ["C", 0.0, 0.3333, 0.4283], ["Si", 0.1667, 0.6667, 0.3911], ["Si", 0.3333, 0.0, 0.3911], ["Si", 0.1667, 0.1667, 0.3911], ["Si", 0.3333, 0.5, 0.3911], ["Si", 0.5, 0.8333, 0.3911], ["Si", 0.5, 0.3333, 0.3911], ["Si", 0.6667, 0.6667, 0.3911], ["Si", 0.8333, 0.0, 0.3911], ["Si", 0.6667, 0.1667, 0.3911], ["Si", 0.8333, 0.5, 0.3911], ["Si", 0.0, 0.8333, 0.3911], ["Si", 0.0, 0.3333, 0.3911], ["C", 1.0, 0.5, 0.3788], ["C", 0.1667, 0.8333, 0.3788], ["C", 0.0, 0.0, 0.3788], ["C", 0.1667, 0.3333, 0.3788], ["C", 0.3333, 0.6667, 0.3788], ["C", 0.3333, 0.1667, 0.3788], ["C", 0.5, 0.5, 0.3788], ["C", 0.6667, 0.8333, 0.3788], ["C", 0.5, 1.0, 0.3788], ["C", 0.6667, 0.3333, 0.3788], ["C", 0.8333, 0.6667, 0.3788], ["C", 0.8333, 0.1667, 0.3788], ["Si", 1.0, 0.5, 0.3415], ["Si", 0.1667, 0.8333, 0.3415], ["Si", 0.0, 0.0, 0.3415], ["Si", 0.1667, 0.3333, 0.3415], ["Si", 0.3333, 0.6667, 0.3415], ["Si", 0.3333, 0.1667, 0.3415], ["Si", 0.5, 0.5, 0.3415], ["Si", 0.6667, 0.8333, 0.3415], ["Si", 0.5, 1.0, 0.3415], ["Si", 0.6667, 0.3333, 0.3415], ["Si", 0.8333, 0.6667, 0.3415], ["Si", 0.8333, 0.1667, 0.3415], ["C", 0.1667, 0.6667, 0.3291], ["C", 0.3333, 0.0, 0.3291], ["C", 0.1667, 0.1667, 0.3291], ["C", 0.3333, 0.5, 0.3291], ["C", 0.5, 0.8333, 0.3291], ["C", 0.5, 0.3333, 0.3291], ["C", 0.6667, 0.6667, 0.3291], ["C", 0.8333, 0.0, 0.3291], ["C", 0.6667, 0.1667, 0.3291], ["C", 0.8333, 0.5, 0.3291], ["C", 0.0, 0.8333, 0.3291], ["C", 0.0, 0.3333, 0.3291], ["H", 0.1667, 0.6667, 0.308], ["H", 0.3333, 0.0, 0.308], ["H", 0.1667, 0.1667, 0.308], ["H", 0.3333, 0.5, 0.308], ["H", 0.5, 0.8333, 0.308], ["H", 0.5, 0.3333, 0.308], ["H", 0.6667, 0.6667, 0.308], ["H", 0.8333, 0.0, 0.308], ["H", 0.6667, 0.1667, 0.308], ["H", 0.8333, 0.5, 0.308], ["H", 0.0, 0.8333, 0.308], ["H", 0.0, 0.3333, 0.308], ["Si", 0.0046, 0.4988, 0.9984], ["Si", 0.1671, 0.8352, 0.9981], ["Si", 0.0003, 0.9998, 0.9988], ["Si", 0.1676, 0.3336, 0.9992], ["Si", 0.3355, 0.6683, 0.9997], ["Si", 0.3369, 0.1739, 0.9995], ["Si", 0.5002, 0.5039, 0.9982], ["Si", 0.6661, 0.8368, 0.0086], ["Si", 0.5, 0.0023, 0.9995], ["Si", 0.6693, 0.3383, 0.9986], ["Si", 0.8392, 0.6689, 0.9999], ["Si", 0.8292, 0.168, 0.9987], ["C", 0.1686, 0.669, 0.0116], ["C", 0.3336, 0.0025, 0.0116], ["C", 0.1658, 0.1663, 0.0121], ["C", 0.3347, 0.5012, 0.012], ["C", 0.4991, 0.8361, 0.0135], ["C", 0.504, 0.3403, 0.0119], ["C", 0.6684, 0.6688, 0.0121], ["C", 0.8351, 0.0038, 0.0123], ["C", 0.6659, 0.1694, 0.0119], ["C", 0.8367, 0.5015, 0.0119], ["C", 0.002, 0.8359, 0.0121], ["C", 0.9989, 0.3307, 0.0119], ["Si", 0.1664, 0.6668, 0.0489], ["Si", 0.3331, 0.0005, 0.049], ["Si", 0.1666, 0.1664, 0.0492], ["Si", 0.333, 0.4994, 0.0492], ["Si", 0.4988, 0.8338, 0.0507], ["Si", 0.5005, 0.3345, 0.0491], ["Si", 0.6667, 0.6656, 0.0502], ["Si", 0.835, 0.002, 0.0502], ["Si", 0.6666, 0.168, 0.0491], ["Si", 0.8344, 0.5, 0.0491], ["Si", 0.0014, 0.834, 0.0492], ["Si", 0.9997, 0.3331, 0.049], ["C", 0.1667, 0.5, 0.0619], ["C", 0.3333, 0.8333, 0.0619], ["C", 0.1667, 1.0, 0.0619], ["C", 0.3333, 0.3333, 0.0619], ["C", 0.5, 0.6667, 0.0619], ["C", 0.5, 0.1667, 0.0619], ["C", 0.6667, 0.5, 0.0619], ["C", 0.8333, 0.8333, 0.0619], ["C", 0.6667, 1.0, 0.0619], ["C", 0.8333, 0.3333, 0.0619], ["C", 0.0, 0.6667, 0.0619], ["C", 0.0, 0.1667, 0.0619], ["Si", 0.1667, 0.5, 0.0992], ["Si", 0.3333, 0.8333, 0.0992], ["Si", 0.1667, 1.0, 0.0992], ["Si", 0.3333, 0.3333, 0.0992], ["Si", 0.5, 0.6667, 0.0992], ["Si", 0.5, 0.1667, 0.0992], ["Si", 0.6667, 0.5, 0.0992], ["Si", 0.8333, 0.8333, 0.0992], ["Si", 0.6667, 1.0, 0.0992], ["Si", 0.8333, 0.3333, 0.0992], ["Si", 0.0, 0.6667, 0.0992], ["Si", 0.0, 0.1667, 0.0992], ["C", 0.1667, 0.6667, 0.1116], ["C", 0.3333, 0.0, 0.1116], ["C", 0.1667, 0.1667, 0.1116], ["C", 0.3333, 0.5, 0.1116], ["C", 0.5, 0.8333, 0.1116], ["C", 0.5, 0.3333, 0.1116], ["C", 0.6667, 0.6667, 0.1116], ["C", 0.8333, 0.0, 0.1116], ["C", 0.6667, 0.1667, 0.1116], ["C", 0.8333, 0.5, 0.1116], ["C", 0.0, 0.8333, 0.1116], ["C", 0.0, 0.3333, 0.1116], ["Si", 0.1667, 0.6667, 0.1488], ["Si", 0.3333, 0.0, 0.1488], ["Si", 0.1667, 0.1667, 0.1488], ["Si", 0.3333, 0.5, 0.1488], ["Si", 0.5, 0.8333, 0.1488], ["Si", 0.5, 0.3333, 0.1488], ["Si", 0.6667, 0.6667, 0.1488], ["Si", 0.8333, 0.0, 0.1488], ["Si", 0.6667, 0.1667, 0.1488], ["Si", 0.8333, 0.5, 0.1488], ["Si", 0.0, 0.8333, 0.1488], ["Si", 0.0, 0.3333, 0.1488], ["C", 1.0, 0.5, 0.1611], ["C", 0.1667, 0.8333, 0.1611], ["C", 0.0, 0.0, 0.1611], ["C", 0.1667, 0.3333, 0.1611], ["C", 0.3333, 0.6667, 0.1611], ["C", 0.3333, 0.1667, 0.1611], ["C", 0.5, 0.5, 0.1611], ["C", 0.6667, 0.8333, 0.1611], ["C", 0.5, 1.0, 0.1611], ["C", 0.6667, 0.3333, 0.1611], ["C", 0.8333, 0.6667, 0.1611], ["C", 0.8333, 0.1667, 0.1611], ["Si", 1.0, 0.5, 0.1984], ["Si", 0.1667, 0.8333, 0.1984], ["Si", 0.0, 0.0, 0.1984], ["Si", 0.1667, 0.3333, 0.1984], ["Si", 0.3333, 0.6667, 0.1984], ["Si", 0.3333, 0.1667, 0.1984], ["Si", 0.5, 0.5, 0.1984], ["Si", 0.6667, 0.8333, 0.1984], ["Si", 0.5, 1.0, 0.1984], ["Si", 0.6667, 0.3333, 0.1984], ["Si", 0.8333, 0.6667, 0.1984], ["Si", 0.8333, 0.1667, 0.1984], ["C", 0.1667, 0.6667, 0.2109], ["C", 0.3333, 0.0, 0.2109], ["C", 0.1667, 0.1667, 0.2109], ["C", 0.3333, 0.5, 0.2109], ["C", 0.5, 0.8333, 0.2109], ["C", 0.5, 0.3333, 0.2109], ["C", 0.6667, 0.6667, 0.2109], ["C", 0.8333, 0.0, 0.2109], ["C", 0.6667, 0.1667, 0.2109], ["C", 0.8333, 0.5, 0.2109], ["C", 0.0, 0.8333, 0.2109], ["C", 0.0, 0.3333, 0.2109], ["H", 0.1667, 0.6667, 0.232], ["H", 0.3333, 0.0, 0.232], ["H", 0.1667, 0.1667, 0.232], ["H", 0.3333, 0.5, 0.232], ["H", 0.5, 0.8333, 0.232], ["H", 0.5, 0.3333, 0.232], ["H", 0.6667, 0.6667, 0.232], ["H", 0.8333, 0.0, 0.232], ["H", 0.6667, 0.1667, 0.232], ["H", 0.8333, 0.5, 0.232], ["H", 0.0, 0.8333, 0.232], ["H", 0.0, 0.3333, 0.232], ["O", 0.8482, 0.201, 0.5729], ["O", 0.2123, 0.7177, 0.6886], ["O", 0.8927, 0.0167, 0.6883], ["O", 0.1609, 0.3408, 0.5728], ["O", 0.2718, 0.6552, 0.9119], ["O", 0.5502, 0.6292, 0.8558], ["Ca", 0.6785, 0.6945, 0.5944], ["Ca", 0.8992, 0.558, 0.9408], ["O", 0.3301, 0.3192, 0.623], ["Ca", 0.0092, 0.2412, 0.7118], ["O", 0.8157, 0.0822, 0.7452], ["O", 0.8355, 0.6731, 0.9682], ["Ca", 0.7162, 0.7672, 0.9513], ["O", 0.4821, 0.8486, 0.7436], ["O", 0.3582, 0.684, 0.9685], ["O", 0.7683, 0.0187, 0.6337], ["O", 0.7781, 0.3176, 0.6267], ["Ca", 0.3084, 0.5147, 0.939], ["O", 0.2847, 0.6058, 0.7849], ["Ca", 0.9698, 0.89, 0.7146], ["Y", 0.9969, 0.5765, 0.7137], ["O", 0.4975, 0.4685, 0.7339], ["O", 0.3207, 0.1598, 0.5727], ["Ca", 0.3456, 0.6178, 0.8742], ["Y", 0.2717, 0.2583, 0.8793], ["Ca", 0.2881, 0.5731, 0.67], ["O", 0.7125, 0.4711, 0.9134], ["Y", 0.3495, 0.9063, 0.7152], ["O", 0.6641, 0.8626, 0.5735], ["O", 0.7566, 0.8097, 0.9101], ["Ca", 0.4062, 0.5488, 0.8193], ["O", 0.5136, 0.5248, 0.966], ["O", 0.7985, 0.7078, 0.6309], ["Y", 0.0509, 0.5027, 0.7753], ["O", 0.4927, 0.3571, 0.6794], ["Y", 0.8778, 0.9116, 0.6509], ["O", 0.0984, 0.0091, 0.6365], ["O", 0.8738, 0.5092, 0.7529], ["O", 0.5535, 0.0101, 0.691], ["Y", 0.9291, 0.9673, 0.8819], ["Ca", 0.0342, 0.8848, 0.8271], ["Ca", 0.5555, 0.183, 0.6675], ["O", 0.1655, 0.8209, 0.5718], ["Y", 0.689, 0.6192, 0.8846], ["O", 0.4988, 0.0036, 0.573], ["Ca", 0.9975, 0.1809, 0.9434], ["O", 0.4013, 0.7548, 0.8356], ["Ca", 0.6732, 0.9147, 0.7123], ["O", 0.5321, 0.704, 0.6857], ["O", 0.8804, 0.7691, 0.8613], ["O", 0.9851, 0.9958, 0.9666], ["O", 0.9683, 0.9622, 0.7878], ["O", 0.8123, 0.1504, 0.9666], ["Ca", 0.0102, 0.8159, 0.6009], ["Ca", 0.0197, 0.1766, 0.7689], ["O", 0.8964, 0.3942, 0.6852], ["Ca", 0.3243, 0.5064, 0.601], ["Ca", 0.495, 0.301, 0.5983], ["O", 0.1158, 0.4586, 0.7368], ["Ca", 0.6351, 0.154, 0.941], ["O", 0.4166, 0.4403, 0.9069], ["Y", 0.6768, 0.0981, 0.6019], ["O", 0.9949, 0.317, 0.7975], ["O", 0.8402, 0.6471, 0.5732], ["O", 0.6198, 0.9626, 0.7957], ["O", 0.2991, 0.0551, 0.6859], ["Ca", 0.6227, 0.094, 0.76], ["O", 0.3987, 0.0782, 0.7489], ["Y", 0.736, 0.8711, 0.7729], ["O", 0.1358, 0.1248, 0.7371], ["Y", 0.2649, 0.2207, 0.6605], ["O", 0.1052, 0.1351, 0.9093], ["O", 0.6075, 0.6601, 0.7905], ["O", 0.9852, 0.9746, 0.5728], ["Y", 0.1696, 0.9656, 0.765], ["O", 0.425, 0.1288, 0.921], ["Ca", 0.6931, 0.5602, 0.7608], ["O", 0.1717, 0.3345, 0.9673], ["O", 0.6765, 0.3301, 0.5727], ["O", 0.1908, 0.8579, 0.7994], ["O", 0.2299, 0.3947, 0.8541], ["O", 0.7467, 0.7629, 0.7352], ["Ca", 0.8734, 0.5549, 0.6518], ["O", 0.3242, 0.6601, 0.5717], ["Ca", 0.2166, 0.8697, 0.6546], ["Ca", 0.3278, 0.8256, 0.9403], ["Y", 0.6234, 0.5763, 0.6981], ["O", 0.8688, 0.6724, 0.6901], ["O", 0.5008, 0.9881, 0.9679], ["Y", 0.5096, 0.3543, 0.9362], ["O", 0.1195, 0.0836, 0.8526], ["Ca", 0.6455, 0.8632, 0.8378], ["O", 0.1178, 0.8119, 0.7344], ["O", 0.6718, 0.3414, 0.9663], ["O", 0.8256, 0.0502, 0.8584], ["O", 0.0692, 0.6787, 0.6256], ["O", 0.3776, 0.6824, 0.6313], ["Ca", 0.3685, 0.2339, 0.7217], ["O", 0.4646, 0.0163, 0.632], ["O", 0.1639, 0.8395, 0.9659], ["O", 0.1426, 0.3222, 0.6727], ["O", 0.3455, 0.1939, 0.9681], ["Ca", 0.196, 0.0339, 0.9406], ["Ca", 0.8963, 0.4634, 0.5916], ["Ca", 0.3812, 0.5996, 0.7459], ["O", 0.5003, 0.4959, 0.5744], ["Ca", 0.1417, 0.1575, 0.5965], ["O", 0.0109, 0.4911, 0.967], ["Ca", 0.5417, 0.8739, 0.6541], ["Ca", 0.3253, 0.8157, 0.6002], ["Y", 0.3783, 0.8253, 0.7985], ["Ca", 0.0132, 0.2261, 0.8366], ["Ca", 0.9067, 0.2495, 0.6557]]}, "structure_after_r2scan": {"lattice_angstrom": [[9.228, 5.328, 0.0], [-9.228, 5.328, 0.0], [0.0, 0.0, 50.752]], "sites_fractional": [["Si", 0.0022, 0.5013, 0.5308], ["Si", 0.167, 0.8337, 0.5401], ["Si", 0.9934, 0.9911, 0.5412], ["Si", 0.1664, 0.3328, 0.5413], ["Si", 0.3342, 0.6633, 0.5403], ["Si", 0.3295, 0.1628, 0.5406], ["Si", 0.4994, 0.4978, 0.5417], ["Si", 0.6645, 0.8416, 0.5418], ["Si", 0.4975, 0.9994, 0.5408], ["Si", 0.6655, 0.3285, 0.5404], ["Si", 0.8365, 0.6647, 0.5404], ["Si", 0.8332, 0.1688, 0.5408], ["C", 0.1694, 0.6678, 0.5269], ["C", 0.3325, 0.9994, 0.5276], ["C", 0.162, 0.1635, 0.5287], ["C", 0.3337, 0.4971, 0.5281], ["C", 0.4972, 0.8327, 0.5278], ["C", 0.4997, 0.3321, 0.5285], ["C", 0.6674, 0.669, 0.5299], ["C", 0.833, 0.002, 0.5283], ["C", 0.6659, 0.1645, 0.5277], ["C", 0.8318, 0.4971, 0.527], ["C", 0.9995, 0.8301, 0.5273], ["C", 0.0009, 0.3329, 0.5274], ["Si", 0.1682, 0.668, 0.4894], ["Si", 0.3332, 0.0003, 0.4907], ["Si", 0.1659, 0.1659, 0.4912], ["Si", 0.3342, 0.4991, 0.4909], ["Si", 0.5, 0.8333, 0.4908], ["Si", 0.4994, 0.3326, 0.491], ["Si", 0.6667, 0.668, 0.4915], ["Si", 0.8326, 1.0, 0.491], ["Si", 0.6656, 0.1653, 0.4907], ["Si", 0.8322, 0.4994, 0.4894], ["Si", 1.0, 0.8335, 0.4906], ["Si", 0.0001, 0.3321, 0.4895], ["C", 0.1667, 0.5, 0.4781], ["C", 0.3333, 0.8333, 0.4781], ["C", 0.1667, 1.0, 0.4781], ["C", 0.3333, 0.3333, 0.4781], ["C", 0.5, 0.6667, 0.4781], ["C", 0.5, 0.1667, 0.4781], ["C", 0.6667, 0.5, 0.4781], ["C", 0.8333, 0.8333, 0.4781], ["C", 0.6667, 1.0, 0.4781], ["C", 0.8333, 0.3333, 0.4781], ["C", 0.0, 0.6667, 0.4781], ["C", 0.0, 0.1667, 0.4781], ["Si", 0.1667, 0.5, 0.4407], ["Si", 0.3333, 0.8333, 0.4407], ["Si", 0.1667, 1.0, 0.4407], ["Si", 0.3333, 0.3333, 0.4407], ["Si", 0.5, 0.6667, 0.4407], ["Si", 0.5, 0.1667, 0.4407], ["Si", 0.6667, 0.5, 0.4407], ["Si", 0.8333, 0.8333, 0.4407], ["Si", 0.6667, 1.0, 0.4407], ["Si", 0.8333, 0.3333, 0.4407], ["Si", 0.0, 0.6667, 0.4407], ["Si", 0.0, 0.1667, 0.4407], ["C", 0.1667, 0.6667, 0.4283], ["C", 0.3333, 0.0, 0.4283], ["C", 0.1667, 0.1667, 0.4283], ["C", 0.3333, 0.5, 0.4283], ["C", 0.5, 0.8333, 0.4283], ["C", 0.5, 0.3333, 0.4283], ["C", 0.6667, 0.6667, 0.4283], ["C", 0.8333, 0.0, 0.4283], ["C", 0.6667, 0.1667, 0.4283], ["C", 0.8333, 0.5, 0.4283], ["C", 0.0, 0.8333, 0.4283], ["C", 0.0, 0.3333, 0.4283], ["Si", 0.1667, 0.6667, 0.3911], ["Si", 0.3333, 0.0, 0.3911], ["Si", 0.1667, 0.1667, 0.3911], ["Si", 0.3333, 0.5, 0.3911], ["Si", 0.5, 0.8333, 0.3911], ["Si", 0.5, 0.3333, 0.3911], ["Si", 0.6667, 0.6667, 0.3911], ["Si", 0.8333, 0.0, 0.3911], ["Si", 0.6667, 0.1667, 0.3911], ["Si", 0.8333, 0.5, 0.3911], ["Si", 0.0, 0.8333, 0.3911], ["Si", 0.0, 0.3333, 0.3911], ["C", 1.0, 0.5, 0.3788], ["C", 0.1667, 0.8333, 0.3788], ["C", 0.0, 0.0, 0.3788], ["C", 0.1667, 0.3333, 0.3788], ["C", 0.3333, 0.6667, 0.3788], ["C", 0.3333, 0.1667, 0.3788], ["C", 0.5, 0.5, 0.3788], ["C", 0.6667, 0.8333, 0.3788], ["C", 0.5, 1.0, 0.3788], ["C", 0.6667, 0.3333, 0.3788], ["C", 0.8333, 0.6667, 0.3788], ["C", 0.8333, 0.1667, 0.3788], ["Si", 1.0, 0.5, 0.3415], ["Si", 0.1667, 0.8333, 0.3415], ["Si", 0.0, 0.0, 0.3415], ["Si", 0.1667, 0.3333, 0.3415], ["Si", 0.3333, 0.6667, 0.3415], ["Si", 0.3333, 0.1667, 0.3415], ["Si", 0.5, 0.5, 0.3415], ["Si", 0.6667, 0.8333, 0.3415], ["Si", 0.5, 1.0, 0.3415], ["Si", 0.6667, 0.3333, 0.3415], ["Si", 0.8333, 0.6667, 0.3415], ["Si", 0.8333, 0.1667, 0.3415], ["C", 0.1667, 0.6667, 0.3291], ["C", 0.3333, 0.0, 0.3291], ["C", 0.1667, 0.1667, 0.3291], ["C", 0.3333, 0.5, 0.3291], ["C", 0.5, 0.8333, 0.3291], ["C", 0.5, 0.3333, 0.3291], ["C", 0.6667, 0.6667, 0.3291], ["C", 0.8333, 0.0, 0.3291], ["C", 0.6667, 0.1667, 0.3291], ["C", 0.8333, 0.5, 0.3291], ["C", 0.0, 0.8333, 0.3291], ["C", 0.0, 0.3333, 0.3291], ["H", 0.1667, 0.6667, 0.308], ["H", 0.3333, 0.0, 0.308], ["H", 0.1667, 0.1667, 0.308], ["H", 0.3333, 0.5, 0.308], ["H", 0.5, 0.8333, 0.308], ["H", 0.5, 0.3333, 0.308], ["H", 0.6667, 0.6667, 0.308], ["H", 0.8333, 0.0, 0.308], ["H", 0.6667, 0.1667, 0.308], ["H", 0.8333, 0.5, 0.308], ["H", 0.0, 0.8333, 0.308], ["H", 0.0, 0.3333, 0.308], ["Si", 0.0036, 0.4985, 0.9981], ["Si", 0.166, 0.8333, 0.9984], ["Si", 0.9991, 0.9993, 0.9993], ["Si", 0.1668, 0.3325, 0.9994], ["Si", 0.3359, 0.6681, 0.9999], ["Si", 0.3348, 0.17, 0.9996], ["Si", 0.4979, 0.5012, 0.9986], ["Si", 0.6656, 0.8365, 0.0091], ["Si", 0.4993, 0.0029, 0.9988], ["Si", 0.6675, 0.3375, 0.9992], ["Si", 0.8378, 0.669, 0.0], ["Si", 0.8284, 0.1677, 0.999], ["C", 0.1681, 0.6677, 0.0115], ["C", 0.333, 0.0007, 0.0116], ["C", 0.1658, 0.1657, 0.0121], ["C", 0.3334, 0.5005, 0.0121], ["C", 0.4992, 0.837, 0.0131], ["C", 0.5015, 0.3377, 0.0119], ["C", 0.6667, 0.6678, 0.012], ["C", 0.834, 0.0033, 0.0125], ["C", 0.6648, 0.1688, 0.0118], ["C", 0.836, 0.5015, 0.0117], ["C", 0.0013, 0.8351, 0.0122], ["C", 0.9985, 0.3308, 0.0117], ["Si", 0.1662, 0.6663, 0.0488], ["Si", 0.3332, 0.0002, 0.0489], ["Si", 0.1667, 0.1661, 0.0491], ["Si", 0.3326, 0.499, 0.0492], ["Si", 0.4987, 0.8342, 0.0506], ["Si", 0.4998, 0.3339, 0.0491], ["Si", 0.6663, 0.6656, 0.0503], ["Si", 0.8346, 0.0018, 0.0504], ["Si", 0.6662, 0.1677, 0.0491], ["Si", 0.8346, 0.5001, 0.049], ["Si", 0.0014, 0.8338, 0.0492], ["Si", 0.9994, 0.3331, 0.0489], ["C", 0.1667, 0.5, 0.0619], ["C", 0.3333, 0.8333, 0.0619], ["C", 0.1667, 1.0, 0.0619], ["C", 0.3333, 0.3333, 0.0619], ["C", 0.5, 0.6667, 0.0619], ["C", 0.5, 0.1667, 0.0619], ["C", 0.6667, 0.5, 0.0619], ["C", 0.8333, 0.8333, 0.0619], ["C", 0.6667, 1.0, 0.0619], ["C", 0.8333, 0.3333, 0.0619], ["C", 0.0, 0.6667, 0.0619], ["C", 0.0, 0.1667, 0.0619], ["Si", 0.1667, 0.5, 0.0992], ["Si", 0.3333, 0.8333, 0.0992], ["Si", 0.1667, 1.0, 0.0992], ["Si", 0.3333, 0.3333, 0.0992], ["Si", 0.5, 0.6667, 0.0992], ["Si", 0.5, 0.1667, 0.0992], ["Si", 0.6667, 0.5, 0.0992], ["Si", 0.8333, 0.8333, 0.0992], ["Si", 0.6667, 1.0, 0.0992], ["Si", 0.8333, 0.3333, 0.0992], ["Si", 0.0, 0.6667, 0.0992], ["Si", 0.0, 0.1667, 0.0992], ["C", 0.1667, 0.6667, 0.1116], ["C", 0.3333, 0.0, 0.1116], ["C", 0.1667, 0.1667, 0.1116], ["C", 0.3333, 0.5, 0.1116], ["C", 0.5, 0.8333, 0.1116], ["C", 0.5, 0.3333, 0.1116], ["C", 0.6667, 0.6667, 0.1116], ["C", 0.8333, 0.0, 0.1116], ["C", 0.6667, 0.1667, 0.1116], ["C", 0.8333, 0.5, 0.1116], ["C", 0.0, 0.8333, 0.1116], ["C", 0.0, 0.3333, 0.1116], ["Si", 0.1667, 0.6667, 0.1488], ["Si", 0.3333, 0.0, 0.1488], ["Si", 0.1667, 0.1667, 0.1488], ["Si", 0.3333, 0.5, 0.1488], ["Si", 0.5, 0.8333, 0.1488], ["Si", 0.5, 0.3333, 0.1488], ["Si", 0.6667, 0.6667, 0.1488], ["Si", 0.8333, 0.0, 0.1488], ["Si", 0.6667, 0.1667, 0.1488], ["Si", 0.8333, 0.5, 0.1488], ["Si", 0.0, 0.8333, 0.1488], ["Si", 0.0, 0.3333, 0.1488], ["C", 1.0, 0.5, 0.1611], ["C", 0.1667, 0.8333, 0.1611], ["C", 0.0, 0.0, 0.1611], ["C", 0.1667, 0.3333, 0.1611], ["C", 0.3333, 0.6667, 0.1611], ["C", 0.3333, 0.1667, 0.1611], ["C", 0.5, 0.5, 0.1611], ["C", 0.6667, 0.8333, 0.1611], ["C", 0.5, 1.0, 0.1611], ["C", 0.6667, 0.3333, 0.1611], ["C", 0.8333, 0.6667, 0.1611], ["C", 0.8333, 0.1667, 0.1611], ["Si", 1.0, 0.5, 0.1984], ["Si", 0.1667, 0.8333, 0.1984], ["Si", 0.0, 0.0, 0.1984], ["Si", 0.1667, 0.3333, 0.1984], ["Si", 0.3333, 0.6667, 0.1984], ["Si", 0.3333, 0.1667, 0.1984], ["Si", 0.5, 0.5, 0.1984], ["Si", 0.6667, 0.8333, 0.1984], ["Si", 0.5, 1.0, 0.1984], ["Si", 0.6667, 0.3333, 0.1984], ["Si", 0.8333, 0.6667, 0.1984], ["Si", 0.8333, 0.1667, 0.1984], ["C", 0.1667, 0.6667, 0.2109], ["C", 0.3333, 0.0, 0.2109], ["C", 0.1667, 0.1667, 0.2109], ["C", 0.3333, 0.5, 0.2109], ["C", 0.5, 0.8333, 0.2109], ["C", 0.5, 0.3333, 0.2109], ["C", 0.6667, 0.6667, 0.2109], ["C", 0.8333, 0.0, 0.2109], ["C", 0.6667, 0.1667, 0.2109], ["C", 0.8333, 0.5, 0.2109], ["C", 0.0, 0.8333, 0.2109], ["C", 0.0, 0.3333, 0.2109], ["H", 0.1667, 0.6667, 0.232], ["H", 0.3333, 0.0, 0.232], ["H", 0.1667, 0.1667, 0.232], ["H", 0.3333, 0.5, 0.232], ["H", 0.5, 0.8333, 0.232], ["H", 0.5, 0.3333, 0.232], ["H", 0.6667, 0.6667, 0.232], ["H", 0.8333, 0.0, 0.232], ["H", 0.6667, 0.1667, 0.232], ["H", 0.8333, 0.5, 0.232], ["H", 0.0, 0.8333, 0.232], ["H", 0.0, 0.3333, 0.232], ["O", 0.845, 0.1948, 0.5726], ["O", 0.1907, 0.6492, 0.6904], ["O", 0.8735, 0.9504, 0.6901], ["O", 0.1551, 0.3345, 0.5732], ["O", 0.2892, 0.6547, 0.9121], ["O", 0.5564, 0.6079, 0.8556], ["Ca", 0.6867, 0.6931, 0.5929], ["Ca", 0.8757, 0.5421, 0.9421], ["O", 0.3242, 0.3048, 0.6234], ["Ca", 0.9903, 0.1774, 0.7118], ["O", 0.7903, 0.0122, 0.7465], ["O", 0.8295, 0.6731, 0.9683], ["Ca", 0.6983, 0.7536, 0.9517], ["O", 0.4642, 0.784, 0.7445], ["O", 0.3655, 0.687, 0.9687], ["O", 0.767, 0.9812, 0.6336], ["O", 0.7845, 0.2855, 0.6256], ["Ca", 0.3104, 0.5124, 0.9402], ["O", 0.2551, 0.5504, 0.7873], ["Ca", 0.9461, 0.8208, 0.7156], ["Y", 0.9768, 0.5109, 0.7143], ["O", 0.4772, 0.4008, 0.733], ["O", 0.3235, 0.16, 0.5725], ["Ca", 0.3449, 0.5778, 0.8762], ["Y", 0.2637, 0.2128, 0.8837], ["Ca", 0.2807, 0.5182, 0.6715], ["O", 0.6941, 0.4168, 0.9135], ["Y", 0.3286, 0.8406, 0.7163], ["O", 0.6614, 0.8617, 0.5738], ["O", 0.7517, 0.7595, 0.9113], ["Ca", 0.3916, 0.506, 0.8215], ["O", 0.5091, 0.5181, 0.9662], ["O", 0.7837, 0.6755, 0.6308], ["Y", 0.0266, 0.4321, 0.7757], ["O", 0.4827, 0.3008, 0.6782], ["Y", 0.8779, 0.8786, 0.651], ["O", 0.093, 0.9833, 0.6338], ["O", 0.8508, 0.4423, 0.7535], ["O", 0.5287, 0.9401, 0.6914], ["Y", 0.9183, 0.9282, 0.8835], ["Ca", 0.0296, 0.846, 0.8293], ["Ca", 0.5391, 0.1216, 0.6691], ["O", 0.1699, 0.8217, 0.5716], ["Y", 0.6848, 0.5793, 0.8842], ["O", 0.4989, 0.0028, 0.5729], ["Ca", 0.9962, 0.1807, 0.9438], ["O", 0.3827, 0.7094, 0.8371], ["Ca", 0.6517, 0.8488, 0.7127], ["O", 0.5209, 0.6457, 0.6841], ["O", 0.8821, 0.7286, 0.8637], ["O", 0.9821, 0.9971, 0.9673], ["O", 0.9406, 0.8908, 0.788], ["O", 0.8114, 0.151, 0.9668], ["Ca", 0.0086, 0.7946, 0.6006], ["Ca", 0.994, 0.1086, 0.7698], ["O", 0.8789, 0.329, 0.6868], ["Ca", 0.3193, 0.4966, 0.6012], ["Ca", 0.4991, 0.302, 0.5977], ["O", 0.0928, 0.3863, 0.7386], ["Ca", 0.6512, 0.1691, 0.9416], ["O", 0.4052, 0.4273, 0.9074], ["Y", 0.6768, 0.0641, 0.6014], ["O", 0.9798, 0.2513, 0.7991], ["O", 0.8415, 0.6441, 0.5721], ["O", 0.5987, 0.9028, 0.7967], ["O", 0.2841, 0.9935, 0.6848], ["Ca", 0.601, 0.0303, 0.7602], ["O", 0.3791, 0.0161, 0.7484], ["Y", 0.7082, 0.8037, 0.7732], ["O", 0.1151, 0.061, 0.738], ["Y", 0.2597, 0.1741, 0.6585], ["O", 0.0766, 0.1062, 0.9103], ["O", 0.5567, 0.5824, 0.7859], ["O", 0.9794, 0.9642, 0.5728], ["Y", 0.1506, 0.9074, 0.7654], ["O", 0.3711, 0.1339, 0.914], ["Ca", 0.6674, 0.4901, 0.7604], ["O", 0.1717, 0.3312, 0.9676], ["O", 0.6803, 0.3354, 0.5723], ["O", 0.1892, 0.8311, 0.8019], ["O", 0.2335, 0.3568, 0.8552], ["O", 0.723, 0.6955, 0.7354], ["Ca", 0.85, 0.5118, 0.65], ["O", 0.3254, 0.6546, 0.5719], ["Ca", 0.2142, 0.7938, 0.655], ["Ca", 0.3239, 0.8176, 0.9406], ["Y", 0.6069, 0.5158, 0.6982], ["O", 0.8511, 0.6069, 0.6909], ["O", 0.5005, 0.9957, 0.9666], ["Y", 0.4912, 0.3387, 0.9365], ["O", 0.1082, 0.0427, 0.8556], ["Ca", 0.6263, 0.8394, 0.8401], ["O", 0.0983, 0.7471, 0.7359], ["O", 0.6683, 0.3414, 0.9668], ["O", 0.8155, 0.0147, 0.8608], ["O", 0.0451, 0.6365, 0.6244], ["O", 0.3398, 0.6548, 0.6342], ["Ca", 0.3447, 0.1678, 0.7209], ["O", 0.4751, 0.9796, 0.6317], ["O", 0.1621, 0.8346, 0.9662], ["O", 0.1315, 0.2633, 0.6733], ["O", 0.3412, 0.1808, 0.9678], ["Ca", 0.1746, 0.0185, 0.942], ["Ca", 0.8996, 0.4285, 0.5913], ["Ca", 0.3726, 0.5355, 0.7511], ["O", 0.4994, 0.4951, 0.5745], ["Ca", 0.14, 0.1451, 0.5958], ["O", 0.0073, 0.4908, 0.9665], ["Ca", 0.5389, 0.8263, 0.6537], ["Ca", 0.3289, 0.8139, 0.5987], ["Y", 0.3549, 0.7711, 0.7997], ["Ca", 0.0134, 0.1913, 0.8396], ["Ca", 0.9069, 0.2168, 0.6541]]}, "definitions": "The barrier for holes is the channel's valence edge less the insulator's, and that for electrons is the insulator's conduction edge less the channel's. By our own rule, the glass's valence edge passes over one filled level for every 20 anions, which in oxides usually puts it 0.2 to 0.7 eV under the highest, and with nitrogen can put it further. Its conduction edge passes over up to as many empty levels that are spread over fewer than ten atoms.", "run_times": ["r²SCAN and HSE06 on the channel's crystal (8 atoms): 8 s on 16 vCPUs (Intel Xeon).", "melt, quench and vibrations of the glass with PET-MAD, 6 runs (101 atoms): 681 to 1,760 s each on 4 vCPUs (AMD EPYC, Intel Xeon).", "r²SCAN relaxation of the glass in the DFT code, 6 runs (101 atoms): 188 to 1,106 s each on 16 vCPUs (Intel Xeon).", "levels of the glass in the DFT code, once with HSE06 and twice with dielectric-dependent PBE0, 6 runs (101 atoms): 273 to 957 s each on 16 vCPUs (Intel Xeon).", "melt and quench of the insulator on the channel with PET-MAD, 10 runs (281 atoms): 476 to 1,694 s each on 16 vCPUs (AMD EPYC, Intel Xeon).", "r²SCAN relaxation of the stack in the DFT code, 10 runs (377 atoms): 290 to 853 s each on 16 vCPUs (Intel Xeon)."]}